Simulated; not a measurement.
{"material": "amorphous Sb₁₇Ge₉Se₇₄", "nominal_atomic_percent": {"Ge": 9.0, "Sb": 17.0, "Se": 74.0}, "how_its_cells_were_made": "A learned potential (a NEP) cooled 6 melts of about 100 atoms (starting temperature 1200 K) at 0.7 K/ps, under 0.3 GPa, and another, PET-MAD, annealed them. VASP, in r²SCAN+rVV10 without spin, then relaxed each glass's atoms and volume at 0 K. The melts were cooled under a load, which was chosen to bring six trial glasses near their measured densities. So fast a quench leaves more disorder than a real glass has, and the composition may really crystallise or unmix.", "cell": "Number 6 of 6. One cell's values scatter about the glass's.", "atoms_in_the_cell": {"Ge": 9, "Sb": 18, "Se": 76}, "structure": {"method": "A learned potential's quench, last relaxed in r²SCAN+rVV10 by our DFT code.", "cubic_cell_side_angstrom": 14.635, "positions_angstrom": {"Ge": [[11.7, 12.18, 13.43], [11.02, 6.34, 9.67], [6.17, 13.2, 8.73], [2.34, 5.4, 8.07], [9.2, 3.11, 6.31], [10.51, 4.1, 14.46], [9.89, 12.25, 4.21], [6.71, 7.75, 3.89], [4.15, 8.17, 6.3]], "Sb": [[13.04, 10.86, 6.71], [8.41, 4.41, 3.37], [0.82, 12.0, 13.92], [4.77, 10.68, 13.76], [1.1, 11.84, 3.38], [3.74, 14.04, 1.71], [1.34, 1.7, 13.59], [5.42, 2.86, 8.52], [7.96, 13.37, 12.26], [13.36, 0.66, 11.08], [3.65, 0.45, 6.49], [6.79, 3.0, 14.01], [9.59, 8.93, 2.64], [12.25, 7.67, 0.26], [0.92, 13.19, 8.33], [6.04, 9.16, 9.52], [13.32, 4.64, 7.18], [9.01, 3.41, 10.23]], "Se": [[1.01, 1.19, 3.78], [11.2, 2.99, 1.81], [14.32, 8.23, 3.34], [10.21, 7.17, 7.57], [14.61, 12.92, 5.88], [3.54, 2.04, 12.22], [6.12, 7.57, 7.44], [9.46, 9.11, 8.68], [6.6, 11.14, 11.89], [13.63, 3.43, 1.39], [1.96, 7.43, 0.28], [4.98, 0.89, 13.64], [10.26, 14.17, 2.84], [8.38, 5.1, 14.52], [12.12, 1.75, 5.36], [3.3, 0.91, 9.12], [5.07, 5.31, 1.67], [12.15, 5.47, 13.49], [6.19, 14.57, 6.79], [14.1, 13.48, 1.09], [14.08, 7.11, 7.52], [1.21, 6.72, 2.43], [10.69, 1.52, 7.26], [14.58, 3.26, 3.52], [11.33, 12.62, 7.67], [3.43, 9.28, 9.6], [1.03, 9.59, 4.72], [12.23, 14.38, 4.17], [13.5, 10.66, 12.93], [6.23, 0.01, 2.27], [6.32, 5.51, 4.58], [12.28, 4.33, 9.57], [0.91, 6.84, 9.31], [11.13, 6.77, 2.4], [1.74, 4.0, 0.29], [2.91, 9.89, 7.4], [6.42, 11.05, 7.81], [14.32, 11.14, 9.14], [8.1, 14.14, 9.77], [11.54, 9.91, 9.43], [10.29, 4.88, 5.2], [9.31, 12.44, 6.5], [10.48, 11.05, 0.49], [4.19, 13.55, 10.03], [3.51, 12.67, 3.94], [13.8, 0.48, 8.55], [7.71, 11.42, 3.47], [4.67, 8.94, 4.11], [7.33, 7.95, 1.64], [10.2, 9.06, 13.87], [8.75, 1.27, 14.5], [7.43, 12.75, 1.54], [12.55, 14.3, 14.21], [12.19, 8.06, 10.83], [5.85, 3.12, 1.95], [7.9, 2.18, 4.6], [6.71, 2.9, 11.31], [11.74, 10.82, 4.05], [4.12, 4.89, 9.55], [4.63, 5.09, 13.91], [0.97, 3.51, 7.53], [9.18, 5.83, 11.07], [4.22, 2.93, 6.18], [3.08, 1.77, 2.66], [1.02, 5.78, 13.53], [14.56, 2.9, 11.84], [10.39, 12.64, 11.52], [2.88, 6.21, 5.89], [10.27, 2.2, 12.96], [4.19, 8.38, 12.58], [0.78, 13.9, 11.8], [8.61, 8.62, 5.03], [2.76, 11.33, 12.24], [7.83, 4.28, 7.91], [5.93, 6.81, 12.89], [2.02, 10.65, 1.14]]}}, "density": {"method": "The volume that VASP's r²SCAN+rVV10 gave after the learned potential's quench.", "known_error": "It was about 4% under the measured density in 32 chalcogenide glasses and films.", "g_per_cm3": 4.69}, "thermal_conductivity": {"method": "Calculated by the harmonic theory of Allen and Feldman, in r²SCAN+rVV10 without spin, by our plane-wave PAW DFT code. That relaxed the cell's atoms again at its volume, to 0.003 eV/Å, and found its force constants by perturbation theory, at 300 eV and Γ. They were interpolated to 4×4×4 wavevectors. The long-ranged forces of the Born charges are left out in this cell, where the filled and empty levels at that k-point, which may be a defect's, lie within 0.5 eV, and the levels there are smeared by 0.05 eV. A mode's diffusivity sums its couplings to the others by the heat flux, and we gave that sum's delta function a Gaussian's standard deviation of 0.34 meV, which is four spacings of the lower half of the modes. The modes have Bose–Einstein statistics, and the structure is frozen at every temperature. Anharmonicity, the long free paths of sound waves, any electrons' heat and a film's interfaces are left out.", "known_error": "It usually reads low, and it failed its check on changes. For about 35 chalcogenide glasses and films at room temperature, it gave a median of about 0.75 of the measured value, and 0.6 to 1.15 for eight in ten. Most bulk selenides read about 0.7, as did Ge₂Sb₂Te₅, the best-measured film, while one laboratory's films and two Te-rich glasses mostly read high. It followed the changes among bulk Ge–Ga–Se glasses, but among like tellurides it did worse than assuming none. Other temperatures are unchecked, and many such glasses soften or crystallise below 600 K.", "cautions": ["Some of these results are doubtful; see the notes after them."], "at_300_k_w_per_m_k": 0.143, "along_x_y_and_z_at_300_k_w_per_m_k": [0.159, 0.146, 0.122], "by_temperature_w_per_m_k": {"100 K": 0.132, "150 K": 0.138, "200 K": 0.141, "250 K": 0.142, "300 K": 0.143, "400 K": 0.143, "500 K": 0.144, "600 K": 0.144}, "notes_on_the_results": {"cautions": ["In this cell, some interpolated modes away from Γ are imaginary, and are left out."]}}, "run_times": ["r²SCAN+rVV10 relaxation, perturbation theory and Allen–Feldman sums in our DFT code (103 atoms): 1,177 s on 16 vCPUs (AMD EPYC)."]}